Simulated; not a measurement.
{"formula": "KCuCl2", "space_group": "R-3m", "property": "spin–orbit splittings at the band edges", "method": {"name": "r²SCAN with spin–orbit coupling", "program": "dft", "known_error": "In our tests on 11 semiconductors with no atom heavier than tellurium, r²SCAN's split-off energies were typically 5% under the measured ones (in Carrier and Wei, arXiv:cond-mat/0403409), while its gaps are usually too narrow, and its spin splittings have had only one test against measurement (Sakano et al., arXiv:1205.3005)."}, "notes": ["The bands, and so the gap, were made self-consistent with spin–orbit coupling, with no atom moved.", "The crystal has an inversion, which with time reversal keeps every level twofold, so no band's spins are split.", "Coordinates of k are in the reciprocal axes of the conventional cell.", "The remaining notes are on the crystal's structure and ground state.", "r²SCAN binds monovalent Cu in halides too weakly against divalent Cu and the metal, by 0.3 to 0.5 eV for each Cu atom in our tests against measurement. So it makes the real CuCl, CuBr and CuI unstable, and halides with less Cu too stable.", "r²SCAN+rVV10 puts Cu's and Ag's filled d levels too high, so such a compound's gap is typically 1 to 2 eV too narrow, and can close."], "structure": {"cell": {"a": 4.653, "c": 21.659}, "sites": [["K", "3a", 0, 0, 0], ["Cu", "3b", 0, 0, 0.5], ["Cl", "6c", 0, 0, 0.4036]], "relaxed_in": "r²SCAN+rVV10", "starting_structure": "a calculated one from the Alexandria database"}, "values": {"r²SCAN_gap_without_the_coupling_eV": 3.45, "r²SCAN_gap_with_the_coupling_eV": 3.38, "valence_top_at": "zone-boundary point k = (0, 0, 1.5)", "conduction_bottom_at": "Γ", "valence_spin_splitting_meV": 0, "valence_spin_splitting_coefficient_α_eV_Å": 0, "conduction_spin_splitting_meV": 0, "conduction_spin_splitting_coefficient_α_eV_Å": 0}, "ground_state": {"method": "r²SCAN+rVV10", "program": "dft", "energy_above_hull_meV_per_atom": 110, "magnetic_order": "none"}, "notes_on_the_results": {"notes": ["Without the coupling, neither edge is a threefold level that lies clear of the other bands, so no split-off energy is given."]}, "run_times": {"this_property": ["r²SCAN single point, 2 runs (4 atoms): 5 s (108 k-points) and 8 s (320 k-points) on 4 vCPUs (Intel Xeon).", "r²SCAN single point with band energies, 2 runs (4 atoms, 108 k-points): 5 s (bands at 6 k-points) and 9 s (bands at 49 k-points) on 4 vCPUs (Intel Xeon).", "r²SCAN+SOC single point with band energies (4 atoms, 108 k-points, with a search for the band edges over many further k-points): 10 s on 16 vCPUs (Intel Xeon).", "Together these used 4.5 vCPU-minutes."]}}